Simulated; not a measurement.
{"formula": "Ba2RhBiN", "space_group": "P4/mmm", "property": "plasma frequency and Fermi velocity", "method": {"name": "r²SCAN+rVV10", "program": "The DFT code and BoltzTraP2 26.3.1", "known_error": "In our tests on 28 metals, its plasma frequencies missed the measured ones by 13% in the median and were mostly too high, most of all in the magnets Fe and FeSn, at 1.7 and 2.6 times the measured."}, "notes": ["BoltzTraP2 interpolated the bands from 936 irreducible k-points. The sums over the Fermi surface are at 300 K, without spin–orbit coupling. The plasma frequency is Drude's, unscreened. All electrons are taken to have one mean free path λ, which isn't calculated. Correlations that make electrons heavier are left out."], "caution": "Some of these results are doubtful; see the notes after them.", "values": {"plasma_frequency_eV": 4.12, "rms_fermi_velocity_1e5_m_per_s": 6.76, "resistivity_times_mean_free_path_1e-16_ohm_m2": 20.7, "lowest_plasma_frequency_eV": 1.82, "highest_plasma_frequency_eV": 6.66, "resistivity_times_mean_free_path_along_best_axis_1e-16_ohm_m2": 8.36, "resistivity_times_mean_free_path_along_worst_axis_1e-16_ohm_m2": 78.6}, "structure": {"cell": {"a": 6.082, "c": 3.732}, "sites": [["Ba", "2e", 0, 0.5, 0.5], ["Rh", "1a", 0, 0, 0], ["Bi", "1c", 0.5, 0.5, 0], ["N", "1b", 0, 0, 0.5]], "relaxed_in": "r²SCAN+rVV10", "starting_structure": "a calculated one from the Alexandria database"}, "ground_state": {"method": "r²SCAN+rVV10", "program": "dft", "energy_above_hull_meV_per_atom": 77, "magnetic_order": "none"}, "notes_on_the_results": {"notes": ["The plasma frequency is 1.82 eV in the ab plane and 6.66 along c, with a root mean square of 4.12. On their own k-mesh, these sums have 0.39 states per eV and atom at the Fermi level.", "The resistivity times λ is 78.6 × 10⁻¹⁶ Ω m² in the ab plane and 8.36 along c, with a harmonic mean of 20.7.", "Its free electrons move almost only along one direction. Such a metal often opens a gap by a Peierls distortion, which needs a larger cell or less symmetry than the relaxation allows."]}, "run_times": {"this_property": ["r²SCAN+rVV10 single point with band energies, 2 runs (5 atoms, 350 k-points): 13 s (bands at 69 k-points) and 13 s (bands at 150 k-points) on 4 vCPUs (AMD EPYC).", "r²SCAN+rVV10 single point with band energies, 5 runs (5 atoms, 350 k-points): from 7 s (bands at 320 k-points) to 12 s (bands at 936 k-points) on 16 vCPUs (AMD EPYC), summing to 49 s.", "BoltzTraP2, band interpolation and Boltzmann transport, 4 runs (5 atoms, 4 bands): from 3 s (150 irreducible k-points) to 10 s (936 irreducible k-points) on 4 vCPUs (AMD EPYC), summing to 21 s.", "Together these used 16 vCPU-minutes."]}}